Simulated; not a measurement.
{"formula": "LiSr3BiO6", "space_group": "C2/c", "property": "orbital make-up of the electronic states", "method": {"name": "r²SCAN, with Löwdin's projections of the states", "program": "our DFT code", "known_error": "In our tests on 61 crystals, our DFT code and VASP agreed within 0.05 eV on a centre and 1 point on a share nine times in ten, but another choice of orbitals often changes a share by 10 to 60% of itself, and typically moves a centre by 0.1 eV, or by 0.3 for an early metal's d and 0.7 for a metal's p."}, "notes": ["Our DFT code projects the states on free atoms' orbitals, made orthogonal by Löwdin's method, and our own script averages over energy, so counts and shares are approximate.", "A shell's centre is the mean energy of the middle 80% of its filled states, over all its element's atoms, and its marks are the means around their 10% and 90% points. Its count includes its share of the bonds, so a formally empty shell has one too.", "What a shell has below the lowest energy that is counted, as in the 2s bands of N, O and F, is left out, so its count can be short.", "Energies are from the valence-band top, and states are counted down to −12 eV, or −17 for Bi 6s. A shell may have gaps between its marks, so its centre is a mean and needn't be a level. Weight in a distant band can pull a mark far out, and the centre too.", "The shares of the highest filled and the lowest empty state are means over any states that are degenerate with them. Those within 0.3 eV can differ, since a flatter band nearby can outweigh that state.", "The rest of the states lies in shells that aren't named, such as most elements' outer s, or in no orbital, as between the atoms. Most metals' empty p shells aren't projected on, so their neighbours' counts and shares take in part of that weight.", "The empty d shell of Sr is projected on for the shares, and not for the counts.", "The d shell of Sr is wide enough to take in part of the neighbours' states, so its weight in the filled states can be too high.", "These states are calculated without spin–orbit coupling, which would split Bi 6p.", "The remaining notes are on the crystal's structure and ground state.", "The gap in r²SCAN is typically 20 to 30% too narrow, by our tests."], "structure": {"cell": {"a": 9.537, "b": 9.968, "c": 6.882, "beta": 93.45}, "sites": [["Li", "4e", 0, 0.7316, 0.25], ["Sr", "4e", 0, 0.0995, 0.25], ["Sr", "8f", 0.1768, 0.4247, 0.3971], ["Bi", "4c", 0.25, 0.25, 0], ["O", "8f", 0.0624, 0.3538, 0.0427], ["O", "8f", 0.1333, 0.0772, 0.9247], ["O", "8f", 0.2327, 0.312, 0.7084]], "relaxed_in": "r²SCAN", "starting_structure": "a calculated one from the Alexandria database"}, "values": {"filled_shells": {"Bi 6s": {"electrons_per_atom": 0.9, "centre_eV": -8.04, "lower_mark_eV": -9.0, "upper_mark_eV": -8.0}, "Bi 6p": {"electrons_per_atom": 1.1, "centre_eV": -3.37, "lower_mark_eV": -3.5, "upper_mark_eV": -3.1}, "O 2p": {"electrons_per_atom": 5.2, "centre_eV": -1.3, "lower_mark_eV": -3.3, "upper_mark_eV": -0.3}}, "shares_within_0.3_eV_of_the_valence_band_top_percent": {"O 2p": 96, "Sr 4d": 2, "the rest": 2}, "shares_within_0.3_eV_of_the_conduction_band_bottom_percent": {"O 2p": 39, "Bi 6s": 23, "Sr 4d": 6, "the rest": 32}, "shares_of_the_highest_filled_state_percent": {"O 2p": 98, "Sr 4d": 1, "the rest": 2}, "shares_of_the_lowest_empty_state_percent": {"O 2p": 34, "Bi 6s": 21, "Sr 4d": 6, "the rest": 39}}, "ground_state": {"method": "r²SCAN", "program": "our DFT code", "energy_above_hull_meV_per_atom": 0, "magnetic_order": "none"}, "run_times": {"this_property": ["Our DFT code, r²SCAN single point with density of states, 2 runs (22 atoms, 4×4×4 k-mesh, 8×8×8 k-mesh for the density of states): 43 to 60 s each on 16 vCPUs (Intel Xeon).", "Of these, the runs added for the analysis of the shells (methods run: r²SCAN) used 16 vCPU-minutes.", "Of these, the runs added for the analysis of the band edges (methods run: r²SCAN) used 11 vCPU-minutes.", "A calculation may also rest on runs that weren't added for it."]}}